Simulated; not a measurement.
{"material": "amorphous Ge₄₆As₁₈Se₃₆", "nominal_atomic_percent": {"As": 18.0, "Ge": 46.0, "Se": 36.0}, "how_its_cells_were_made": "A learned potential (a NEP) cooled 6 melts of about 100 atoms (starting temperature 1200 K) at 0.7 K/ps, under 0.3 GPa, and another, PET-MAD, annealed them. VASP, in r²SCAN+rVV10 without spin, then relaxed each glass's atoms and volume at 0 K. The melts were cooled under a load, which was chosen to bring six trial glasses near their measured densities. So fast a quench leaves more disorder than a real glass has, and the composition may really crystallise or unmix.", "cells": 6, "density": {"method": "The volume that VASP's r²SCAN+rVV10 gave after the learned potential's quench.", "known_error": "It was about 4% under the measured density in 32 chalcogenide glasses and films.", "g_per_cm3": 4.78}, "thermal_conductivity": {"method": "Calculated by the harmonic theory of Allen and Feldman, in r²SCAN+rVV10 without spin, by our plane-wave PAW DFT code. That relaxed each cell's atoms again at its volume, to 0.003 eV/Å, and found its force constants by perturbation theory, at 300 eV and Γ. They were interpolated to 4×4×4 wavevectors, with the long-ranged forces of the Born charges. Those forces are left out in cells 1, 2 and 3, where the filled and empty levels at that k-point, which may be a defect's, lie within 0.5 eV, and the levels there are smeared by 0.05 eV. A mode's diffusivity sums its couplings to the others by the heat flux, and we gave that sum's delta function a Gaussian's standard deviation of 0.44 to 0.48 meV, which is four spacings of the lower half of the modes. The modes have Bose–Einstein statistics, and the structure is frozen at every temperature. Anharmonicity, the long free paths of sound waves, any electrons' heat and a film's interfaces are left out.", "known_error": "It usually reads low, and it failed its check on changes. For about 35 chalcogenide glasses and films at room temperature, it gave a median of about 0.75 of the measured value, and 0.6 to 1.15 for eight in ten. Most bulk selenides read about 0.7, as did Ge₂Sb₂Te₅, the best-measured film, while one laboratory's films and two Te-rich glasses mostly read high. It followed the changes among bulk Ge–Ga–Se glasses, but among like tellurides it did worse than assuming none. Other temperatures are unchecked, and many such glasses soften or crystallise below 600 K.", "numerical_tests": "In tests on about ten chalcogenide cells, another k-point moved the value at 300 K by up to 4%, and the recommended 500 eV by about 1% at most. Leaving out the Born charges' forces lowered it by 2 to 6%. VASP's force constants, with our own sum, gave 7% more in one cell. Twice the atoms moved GeSe₂'s by −1 ± 3%.", "at_300_k_w_per_m_k": 0.202, "its_standard_error_over_the_cells": 0.006, "by_cell_at_300_k_w_per_m_k": {"1": 0.188, "2": 0.218, "3": 0.219, "4": 0.192, "5": 0.19, "6": 0.208}, "thermal_diffusivity_at_300_k_mm2_per_s": 0.135, "by_temperature_w_per_m_k": {"100 K": 0.178, "150 K": 0.192, "200 K": 0.198, "250 K": 0.201, "300 K": 0.202, "400 K": 0.204, "500 K": 0.205, "600 K": 0.206}}, "minimum_thermal_conductivity": {"method": "Cahill and Pohl's formula, for comparison, with the speeds of sound from Voigt's averages of VASP's r²SCAN+rVV10 elastic constants. For those a learned potential proposed how the ions follow a strain.", "known_error": "It reads high. For about 35 chalcogenides, the value at 300 K was a median 1.3 times the measured one, and 1.1 to 2.1 for eight in ten. Such cells' Young's moduli average about 14% under the measured ones, so the speeds are probably a little low.", "longitudinal_and_transverse_speeds_km_per_s": [2.98, 1.69], "at_300_k_w_per_m_k": 0.39, "at_high_temperature_w_per_m_k": 0.4}, "thermodynamics": {"method": "Our harmonic sums over the same r²SCAN+rVV10 modes of our DFT code, at constant volume.", "known_error": "They weren't checked against measurements. They leave out anharmonicity, expansion, the glass transition and the configurational entropy.", "heat_capacity_j_per_g_k": {"100 K": 0.223, "150 K": 0.271, "200 K": 0.294, "250 K": 0.306, "300 K": 0.313, "400 K": 0.321, "500 K": 0.324, "600 K": 0.326}, "vibrational_entropy_at_300_k_j_per_k_and_mole_of_atoms": 38.4, "zero_point_energy_mev_per_atom": 28.2}, "vibrations": {"method": "Our sums over the same harmonic r²SCAN+rVV10 modes and Allen–Feldman diffusivities of our DFT code, with the cells pooled. A participation ratio is 1 where all atoms share a mode's energy equally.", "known_error": "They weren't checked against measurements. In four cells of various glasses, VASP's wavenumbers agreed within about 5 cm⁻¹ (root mean square). So small a cell describes the lowest band poorly, and overstates a localised mode's participation ratio.", "columns": ["per cent of the modes", "their mean diffusivity in mm²/s", "per cent of the conductivity at 300 K", "their mean participation ratio at Γ", "per cent of the infrared intensity at Γ, by the Born charges of cells 4, 5 and 6"], "by_wavenumber_per_cm": {"0 to 20": [0.9, 0.84, 6.1, 0.3, 0.3], "20 to 40": [5.4, 0.386, 16.4, 0.43, 1.9], "40 to 60": [8.8, 0.279, 19.2, 0.48, 2.6], "60 to 80": [11.0, 0.223, 19.0, 0.48, 3.5], "80 to 100": [11.0, 0.17, 14.3, 0.49, 5.1], "100 to 120": [8.1, 0.129, 8.0, 0.45, 5.1], "120 to 140": [4.8, 0.084, 3.0, 0.34, 2.8], "140 to 160": [4.1, 0.065, 2.0, 0.24, 6.6], "160 to 180": [4.9, 0.059, 2.2, 0.24, 8.3], "180 to 200": [6.7, 0.05, 2.4, 0.23, 9.2], "200 to 220": [6.2, 0.041, 1.9, 0.22, 9.1], "220 to 240": [7.1, 0.032, 1.6, 0.2, 13.3], "240 to 260": [8.5, 0.034, 2.0, 0.21, 16.2], "260 to 280": [7.7, 0.028, 1.4, 0.17, 10.6], "280 to 300": [4.1, 0.014, 0.4, 0.1, 4.3], "300 to 320": [0.7, 0.007, 0.0, 0.05, 1.1]}}, "dielectric_response": {"method": "Perturbation theory in r²SCAN+rVV10 by our DFT code, on one shifted k-point, with the ions' part from the harmonic modes at Γ. One soft mode can dominate that part in a cell, so these are medians over cells 4, 5 and 6.", "known_error": "These weren't checked against measurements, and defect levels in a quenched cell's gap can inflate them. In 99 chalcogenide cells the electronic constant was a median 6% above that of a method in VASP, and the static one 9%. In cells 4, 5 and 6, the program warned that the k-points may be too few for this response.", "electronic_dielectric_constant": 12.9, "static_dielectric_constant": 22.6, "mean_born_charges_e": {"As": -0.51, "Ge": 1.7, "Se": -1.87}}, "run_times": ["r²SCAN+rVV10 relaxation, perturbation theory and Allen–Feldman sums in our DFT code, 3 runs (100 atoms): 854 to 1,008 s each on 16 vCPUs (AMD EPYC).", "r²SCAN+rVV10 relaxation, perturbation theory with a field and Allen–Feldman sums in our DFT code, 3 runs (100 atoms): 1,043 to 1,196 s each on 16 vCPUs (AMD EPYC)."]}